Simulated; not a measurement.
{"material": "amorphous Hf₇₀Si₁₆Zr₈Al₆ oxide", "family": "amorphous high-κ oxides", "design": {"base": "Hf", "second": "Si", "second_percent": 16, "third": "Al", "third_percent": 6, "fourth": "Zr", "fourth_percent": 8, "nitrogen": 0}, "nominal_atomic_percent": {"Al": 2.02, "Hf": 23.57, "O": 66.33, "Si": 5.39, "Zr": 2.69}, "method": "One cell of this glass, which learned potentials quenched from the melt and DFT then relaxed. One cell's values scatter about the glass's. Springs kept the hot anions from pairing. So fast a quench leaves more disorder than a real glass has, and the composition may really crystallise or unmix. VASP then calculated the cells in r²SCAN+rVV10 at one k-point, without spin. A cell counts as relaxed if no force is over 0.15 eV/Å. A learned potential proposes how the ions follow a strain or a field, and directions in which it slides are pinned. That can leave one cell's modulus a fifth too high. The moduli are Voigt's averages, an upper bound. Neighbours are counted within 1.32 times the cation's usual distance to its three nearest anions, and their means are over the cations. The mean bond length averages each kind of bond's median. The formation energy is from the elements' crystals and molecules, whose runs had their own cutoff and k-meshes, with no correction. The electrons' responses are plain r²SCAN's. The spectrum is of independent electrons on a finer mesh, with the empty bands raised by HSE06's shift. Tauc's line is fitted where α is 30,000 to 200,000 per cm, and no gap is given where it ends well below the cells' lowest transitions. The index is at 633 nm, from ε∞ in a finite field, with that spectrum's dispersion.", "check_against_measurements": {"summary": "Against measurements on dense films and bulk glasses of oxides and oxynitrides, this method's mean error, and its root-mean-square error in a change, were: density 1% low and 5% (45 cases); Young's modulus 18% low and 21% (29 cases); index 1% high and 3% (34 cases); dielectric constant κ 3% low and 37% (76 cases); Tauc gap 13% low and 23% (31 cases, and 1 with no value). Over amorphous materials of all sorts, they were 1% high and 2% for 50 bond lengths, and 1% high and 13% for 53 coordination numbers. No formation energy or thermal conductivity was compared.", "properties": {"density": {"bar": "met", "least_change_taken_as_resolved": "12%"}, "Young's modulus": {"bar": "missed, with an error in a change of 21% (23% among films), against a bar of 11% and 64% for predicting no change", "least_change_taken_as_resolved": "26%"}, "refractive index": {"bar": "missed, with an error in a change of 4.1% among films, against a bar of 3.5% and 19% for predicting no change", "least_change_taken_as_resolved": "7%"}, "dielectric constant κ": {"bar": "missed, with an error in a change of 37% (45% among films), against a bar of 15% and 90% for predicting no change", "least_change_taken_as_resolved": "57%"}, "Tauc gap": {"bar": "missed, with an error in a change of 23%, against a bar of 9% and 39% for predicting no change", "least_change_taken_as_resolved": "26%"}, "mean bond length": {"bar": "missed, with an error in a change of 2.7% among films, against a bar of 2% and 22% for predicting no change", "least_change_taken_as_resolved": "4%"}, "mean coordination number": {"bar": "missed, with an error in a change of 13% (15% among films), against a bar of 10% and 69% for predicting no change", "least_change_taken_as_resolved": "17%"}}}, "atoms_in_the_cell": {"Al": 2, "Hf": 24, "O": 67, "Si": 6, "Zr": 2}, "density_g_per_cm3": 7.566, "youngs_modulus_gpa": 113.474, "mean_coordination": 5.706, "mean_bond_length_angstrom": 2.028, "formation_energy_ev_per_atom": -3.525, "bulk_modulus_gpa": 96.619, "shear_modulus_gpa": 43.501, "failures": [], "structure_from_the_learned_potential": {"cubic_cell_side_angstrom": 10.826, "positions_angstrom": {"Al": [[6.508, 9.404, 4.991], [1.573, 6.001, 2.694]], "Hf": [[5.962, 2.804, 1.209], [1.327, 9.589, 1.909], [1.545, 0.768, 4.55], [2.97, 1.206, 0.998], [3.279, 7.306, 10.719], [3.456, 4.193, 5.114], [7.8, 8.958, 9.705], [8.594, 7.769, 6.588], [5.052, 8.983, 8.184], [9.326, 0.496, 5.598], [5.509, 9.273, 1.421], [0.977, 8.121, 4.851], [6.925, 3.441, 6.163], [0.429, 2.98, 2.947], [2.232, 10.287, 7.355], [10.812, 0.39, 9.463], [4.937, 0.89, 6.307], [0.631, 5.079, 10.788], [2.488, 6.863, 7.58], [7.898, 1.643, 8.698], [8.251, 6.136, 0.644], [8.315, 4.356, 3.245], [8.684, 8.532, 2.916], [3.909, 3.874, 9.59]], "O": [[0.318, 4.863, 2.042], [0.785, 9.598, 8.509], [7.697, 8.181, 0.868], [9.496, 2.707, 1.852], [6.36, 5.389, 7.154], [2.483, 5.189, 6.504], [6.029, 0.425, 4.502], [9.401, 0.745, 7.74], [1.649, 8.486, 0.232], [10.054, 4.106, 4.257], [0.492, 3.557, 7.169], [7.527, 2.406, 10.738], [10.224, 9.398, 2.114], [4.235, 2.566, 2.472], [4.393, 2.074, 10.669], [1.944, 2.949, 4.39], [4.989, 2.929, 5.569], [10.539, 1.521, 4.293], [9.062, 5.856, 6.372], [9.282, 7.978, 8.474], [0.467, 10.467, 5.93], [8.261, 2.165, 5.625], [7.14, 4.682, 4.665], [2.973, 0.823, 5.925], [9.731, 8.176, 4.681], [1.165, 6.399, 9.22], [6.747, 7.509, 5.508], [7.078, 2.491, 2.996], [3.691, 10.26, 1.523], [3.085, 4.959, 3.132], [7.413, 6.1, 9.614], [1.428, 7.736, 2.792], [1.503, 1.01, 2.502], [9.684, 9.743, 10.274], [8.593, 6.408, 2.682], [5.616, 8.948, 10.207], [1.09, 6.066, 4.444], [3.65, 5.841, 9.3], [2.463, 8.574, 6.296], [4.504, 4.424, 0.835], [3.239, 3.061, 7.843], [2.205, 5.921, 0.91], [2.085, 3.214, 1.336], [4.588, 7.236, 7.125], [10.13, 6.749, 0.211], [1.427, 0.38, 0.054], [0.558, 7.063, 6.7], [7.253, 10.786, 9.397], [4.748, 5.72, 5.042], [5.82, 4.013, 9.317], [7.969, 3.759, 8.062], [7.224, 4.515, 1.437], [6.615, 8.922, 3.228], [1.374, 1.301, 8.201], [5.308, 9.707, 6.232], [1.586, 3.638, 9.61], [3.186, 8.412, 8.878], [4.087, 10.804, 8.053], [8.073, 9.72, 5.857], [8.384, 0.048, 3.546], [1.91, 9.754, 3.886], [9.43, 4.421, 10.731], [6.335, 1.752, 7.446], [4.47, 7.621, 1.403], [9.774, 2.009, 10.022], [6.961, 8.322, 7.964], [6.267, 0.52, 1.78]], "Si": [[1.623, 2.915, 8.104], [7.005, 0.851, 3.226], [3.437, 3.918, 1.949], [9.035, 2.901, 0.322], [6.958, 4.92, 8.641], [5.62, 6.493, 6.115]], "Zr": [[0.088, 8.081, 9.674], [0.033, 5.129, 5.953]]}}, "structure_relaxed_by_dft": {"cubic_cell_side_angstrom": 10.813, "positions_angstrom": {"Al": [[6.491, 9.399, 4.987], [1.561, 6.006, 2.694]], "Hf": [[5.953, 2.815, 1.21], [1.35, 9.586, 1.896], [1.542, 0.767, 4.551], [2.963, 1.214, 0.994], [3.267, 7.291, 10.692], [3.451, 4.169, 5.112], [7.797, 8.932, 9.688], [8.581, 7.764, 6.569], [5.059, 8.981, 8.183], [9.327, 0.493, 5.604], [5.495, 9.249, 1.427], [0.977, 8.123, 4.84], [6.924, 3.448, 6.168], [0.425, 2.975, 2.947], [2.241, 10.255, 7.351], [10.792, 0.373, 9.444], [4.931, 0.902, 6.315], [0.631, 5.059, 10.781], [2.494, 6.853, 7.556], [7.89, 1.642, 8.698], [8.254, 6.135, 0.669], [8.312, 4.369, 3.249], [8.674, 8.569, 2.915], [3.914, 3.867, 9.561]], "O": [[0.301, 4.865, 2.05], [0.786, 9.576, 8.501], [7.699, 8.18, 0.879], [9.496, 2.683, 1.853], [6.363, 5.392, 7.151], [2.445, 5.182, 6.474], [6.021, 0.431, 4.507], [9.401, 0.733, 7.738], [1.651, 8.471, 0.218], [10.039, 4.086, 4.265], [0.48, 3.534, 7.16], [7.515, 2.383, 10.732], [10.224, 9.4, 2.103], [4.217, 2.585, 2.464], [4.384, 2.085, 10.648], [1.933, 2.937, 4.402], [4.994, 2.921, 5.561], [10.515, 1.508, 4.284], [9.047, 5.847, 6.358], [9.274, 7.972, 8.45], [0.475, 10.441, 5.931], [8.253, 2.153, 5.634], [7.127, 4.683, 4.662], [2.977, 0.802, 5.917], [9.719, 8.185, 4.673], [1.191, 6.378, 9.219], [6.737, 7.506, 5.492], [7.076, 2.488, 2.988], [3.667, 10.245, 1.518], [3.055, 4.954, 3.141], [7.412, 6.119, 9.62], [1.456, 7.74, 2.783], [1.515, 1.02, 2.505], [9.673, 9.712, 10.26], [8.586, 6.406, 2.686], [5.625, 8.916, 10.2], [1.055, 6.076, 4.43], [3.662, 5.832, 9.268], [2.475, 8.558, 6.273], [4.485, 4.437, 0.819], [3.244, 3.066, 7.794], [2.204, 5.906, 0.912], [2.059, 3.221, 1.326], [4.584, 7.232, 7.117], [10.132, 6.729, 0.209], [1.414, 0.373, 0.065], [0.558, 7.069, 6.701], [7.23, 10.757, 9.359], [4.738, 5.693, 5.048], [5.83, 4.021, 9.32], [7.978, 3.762, 8.071], [7.214, 4.508, 1.434], [6.58, 8.917, 3.224], [1.389, 1.287, 8.2], [5.307, 9.702, 6.239], [1.604, 3.626, 9.591], [3.18, 8.417, 8.855], [4.095, 10.803, 8.054], [8.057, 9.718, 5.848], [8.362, 0.024, 3.519], [1.91, 9.747, 3.882], [9.413, 4.407, 10.731], [6.334, 1.768, 7.447], [4.437, 7.615, 1.411], [9.765, 1.999, 10.008], [6.953, 8.295, 7.945], [6.228, 0.519, 1.776]], "Si": [[1.627, 2.903, 8.085], [6.983, 0.849, 3.217], [3.414, 3.94, 1.934], [9.022, 2.882, 0.328], [6.969, 4.933, 8.641], [5.615, 6.489, 6.105]], "Zr": [[0.089, 8.053, 9.649], [0.034, 5.119, 5.946]]}}, "run_times": ["melt and quench on the learned potential PET-MAD-S 1.6 (with VASP's single points, to correct its pressure), 6 runs (98 to 101 atoms): 6,373 to 6,859 s each on 4 vCPUs (AMD EPYC).", "r²SCAN+rVV10 relaxation in VASP, 6 runs (98 to 101 atoms): 272 to 1,743 s each on 16 vCPUs (AMD EPYC, Intel Xeon).", "r²SCAN response to a field in VASP, 4 runs (98 to 101 atoms): 800 to 1,849 s each on 16 vCPUs (AMD EPYC, Intel Xeon).", "r²SCAN+rVV10 force constants in VASP, 4 runs (98 to 101 atoms): 730 to 1,107 s each on 16 vCPUs (AMD EPYC, Intel Xeon).", "r²SCAN+rVV10 elastic constants in VASP, 6 runs (98 to 101 atoms): 823 to 1,666 s each on 16 vCPUs (AMD EPYC, Intel Xeon).", "HSE06 levels in VASP, 4 runs (98 to 101 atoms): 172 to 268 s each on 16 vCPUs (AMD EPYC).", "r²SCAN optical spectrum in VASP, 4 runs (98 to 101 atoms): 778 to 854 s each on 16 vCPUs (AMD EPYC)."]}